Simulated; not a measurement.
{"formula": "(HCl)2(SeCl4)", "space_group": "C2/c", "property": "effective masses", "method": {"name": "r²SCAN+rVV10 without spin–orbit coupling or phonons, as the bare bands' conductivity masses, averaged over each edge's carriers at 300 K", "program": "The DFT code and BoltzTraP2 26.3.1"}, "notes": ["A carrier's mass is the harmonic mean over directions.", "The distance to the next band is the least at one k-point, among the states within 0.1 eV of the edge.", "Coordinates of k are in the reciprocal axes of the conventional cell.", "The remaining notes are on the crystal's structure and ground state.", "In a crystal of molecules, the gap in r²SCAN+rVV10 was typically 35 to 45% narrower than by G₀W₀ in our tests."], "caution": "Some of these results are doubtful; see the notes after them.", "values": {"electron_mass_mₑ": 6.5, "electron_masses_by_direction_mₑ": {"at 3° from c": 3.9, "at 3° from the normal to the bc plane": 7.1, "along b": 14}, "electron_density_of_states_mass_mₑ": 6.7, "effective_density_of_conduction_states_at_300_K_per_cm3": 4.4e+20, "conduction_bottom_at": "Γ", "distance_to_the_next_conduction_band_eV": 0.0, "hole_mass_mₑ": 3.7, "hole_masses_by_direction_mₑ": {"at 3° from c": 2.8, "at 3° from the normal to the bc plane": 4.0, "along b": 5.1}, "hole_density_of_states_mass_mₑ": 4.9, "effective_density_of_valence_states_at_300_K_per_cm3": 2.7e+20, "valence_top_at": "near k = (0, 0.8, 0)", "distance_to_the_next_valence_band_eV": 0.18}, "structure": {"cell": {"a": 12.533, "b": 11.156, "c": 6.068, "beta": 102.71}, "sites": [["H", "8f", 0.1308, 0.018, 0.3193], ["Se", "4e", 0, 0.6058, 0.25], ["Cl", "8f", 0.1078, 0.2636, 0.6409], ["Cl", "8f", 0.12, 0.4162, 0.1192], ["Cl", "8f", 0.1306, 0.0882, 0.1486]], "relaxed_in": "r²SCAN+rVV10", "starting_structure": "a calculated one from the Alexandria database"}, "ground_state": {"method": "r²SCAN+rVV10", "program": "dft", "energy_above_hull_meV_per_atom": 25, "magnetic_order": "none"}, "notes_on_the_results": {"notes": ["HSE06 puts the valence top at zone-boundary point k = (1, 0, 0), so the holes' masses may differ from these."], "on_the_method": {"known_error": "We have no test on crystals of molecules or on bands as narrow as its electrons' and holes', whose masses depend strongly on the functional, and whose real carriers often hop as small polarons."}}, "run_times": {"this_property": ["r²SCAN+rVV10 single point with band energies, 5 runs (18 atoms, 24 k-points): from 7 s (bands at 44 k-points) to 32 s (bands at 320 k-points) on 16 vCPUs, summing to 1.8 min.", "r²SCAN+rVV10 single point with band energies (18 atoms, 24 k-points, bands at 1 k-point): 16 s on 4 vCPUs (Intel Xeon).", "BoltzTraP2, band interpolation and Boltzmann transport (18 atoms, 10 bands, 525 irreducible k-points): 6 s on 4 vCPUs (Intel Xeon).", "Together these used 30 vCPU-minutes."]}}